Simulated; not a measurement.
{"formula": "Na3Ni2CoO6", "space_group": "C2/m", "property": "magnetic ordering temperature, exchange couplings and magnons", "method": {"name": "r²SCAN+U (U = 2.4 eV on Ni and 2.3 eV on Co) fit to collinear orders' energies, with a classical Monte Carlo", "program": "The DFT code and UppASD 6.0.2", "known_error": "On oxides and fluorides with a U it was mostly too low, and came within a quarter of the measured ordering temperature for 7 of 9 in our first test but only 1 of 11 in a second, where it gave 0.1 to 2 times the measured one, and it was far too high for a ferromagnetic iodide."}, "notes": ["These values belong to the calculated collinear order, which may well not be the real one, and another order would have others.", "The couplings are from the energies of collinear orders, with the relaxed crystal held. 25 runs were made, in cells of up to 24 atoms. The k-meshes have 168 to 336 points.", "The model leaves out anisotropy, which can hold a collinear order against a small gain.", "The Curie–Weiss temperature is much rougher than an ordering temperature, and can have the wrong sign where couplings compete.", "A coupling's neighbours are the number of such pairs that an atom of its first site has, on average.", "With a U the couplings and magnons may still be too strong. Classical spins order too low, which can hide that in the temperature.", "The remaining notes are on the crystal's structure and ground state.", "In our tests on oxides, the gap in r²SCAN with a U missed measured ones by 0.5 eV on average, and was about as often too wide as too narrow.", "r²SCAN+U can choose the wrong magnetic order, or give one to a crystal that really has none."], "caution": "Some of these results are doubtful; see the notes after them.", "structure": {"cell": {"a": 5.202, "b": 8.719, "c": 5.513, "beta": 108.95}, "sites": [["Na", "2a", 0, 0, 0], ["Na", "4g", 0, 0.3312, 0], ["Ni", "4h", 0, 0.1674, 0.5], ["Co", "2d", 0, 0.5, 0.5], ["O", "4i", 0.2448, 0, 0.6921], ["O", "8j", 0.2177, 0.3425, 0.6979]], "relaxed_in": "r²SCAN+U (U = 2.4 eV on Ni and 2.3 eV on Co)", "starting_structure": "a calculated one from the Alexandria database"}, "values": {"neel_temperature_K": null, "mean_field_temperature_K": null, "curie_weiss_temperature_K": 98, "model_keeps_the_order": false, "magnon_bandwidth_meV": null, "mean_spins_with_what_they_induce_μB": {"Ni": 1.5, "Co": 1.0}, "chief_couplings": [{"pair": "Ni–Co", "distance_Å": 2.9, "neighbours": 1, "spins": "opposed", "J_meV": -11.4}, {"pair": "Ni–Co", "distance_Å": 2.98, "neighbours": 2, "spins": "parallel", "J_meV": -0.7}, {"pair": "Ni–Co", "distance_Å": 5.82, "neighbours": 1, "spins": "opposed", "J_meV": 3.1}, {"pair": "Ni–Co", "distance_Å": 6.23, "neighbours": 2, "spins": "parallel", "J_meV": 0.13}, {"pair": "Ni–Ni", "distance_Å": 2.92, "neighbours": 1, "spins": "parallel", "J_meV": 12.2}, {"pair": "Ni–Ni", "distance_Å": 2.97, "neighbours": 2, "spins": "opposed", "J_meV": -5.0}, {"pair": "Ni–Ni", "distance_Å": 5.08, "neighbours": 4, "spins": "opposed", "J_meV": -0.8}, {"pair": "Ni–Ni", "distance_Å": 5.2, "neighbours": 2, "spins": "parallel", "J_meV": -3.5}, {"pair": "Ni–Ni", "distance_Å": 5.47, "neighbours": 2, "spins": "parallel", "J_meV": 0.49}, {"pair": "Ni–Ni", "distance_Å": 5.8, "neighbours": 1, "spins": "parallel", "J_meV": 50.7}]}, "ground_state": {"method": "r²SCAN+U", "program": "dft", "energy_above_hull_meV_per_atom": 34, "magnetic_order": "antiferromagnetic", "kind_of_order_is_decided_in_this_method": false}, "notes_on_the_results": {"notes": ["They are fitted to E = −Σ J e·e over pairs of unit vectors, so a positive J favours parallel spins. There are 16 couplings, out to 6.2 Å, which take in those of longer bonds. Of the couplings, 6 are too small to tell from none, and taken as none. The fit has no separate term for 4 bonds within that reach, the shortest at 5.96 Å, so their couplings are either missing or taken in by others. The fit misses the energies by 0.28 meV per spin, where those energies span 54 meV per spin. In this method it is a metal, whose couplings can reach much further than these cells show, so the fit is rougher than an insulator's.", "All of one atom's couplings add up to: Ni +77.4, Co +14.3 meV. In such a sum each counts as positive where it favours this order. In the model, parallel spins lie 20 meV per spin above this order, with the structure held.", "Cooled in UppASD, the model ends in a spiral or canted state, 1.7 meV per spin below this order. That gain is 5.7% of the cooled state's energy. In that state the Ni–Ni pairs at 2.97 Å that are opposed in this order have a mean cosine of −0.38, and the Ni–Ni pairs at 5.20 Å that are parallel in this order have a mean cosine of −0.71.", "In a classical Monte Carlo (UppASD) the cooled state orders at 71 K, against 293 K in mean field. Since that state isn't the collinear order that was calculated, neither of its temperatures is given as a value. In one direction its order has next to no stiffness, since its layers or chains are hardly coupled or since couplings cancel, and a lone layer or chain of such spins never quite orders. So the Monte Carlo's figure is only an estimate: the temperature at which the order spreads across the finite sample that was simulated, or across one of its layers. Whether and where the real crystal orders would depend on its anisotropy and on quantum fluctuations, which are left out.", "With the same couplings, quantum spins that all had one S would have mean-field and Curie–Weiss temperatures (S + 1)/S times as large as these classical ones. But the model's moments differ in size, and if the real spins do too, no such factor holds.", "The remaining notes are on the crystal's structure and ground state.", "Another structure of this formula, one built by analogy with a form of Na₃Ni₂RhO₆, in space group C2/m, which starts out like the crystal and relaxes to a lower minimum that is 2% smaller in volume, lies 23 meV per atom below the crystal.", "The magnetic order is undecided, since the lowest states are too close to rank with confidence."]}, "run_times": {"this_property": ["r²SCAN+U single point, 25 runs (spin-polarised): from 20 s to 3.1 min (both of those: 24 atoms, 180 k-points) on 16 vCPUs, summing to 26 min.", "UppASD, classical Heisenberg Monte Carlo temperature scan with the model's ground state (6 spins and 48 couplings per cell, supercells of some thousands of spins): 3.5 min on 16 vCPUs (AMD EPYC).", "Together these used 7.8 vCPU-hours."]}}